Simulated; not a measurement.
{"formula": "Si", "space_group": "I-43m", "property": "band gap under pressure", "method": {"name": "r²SCAN, from cells of slightly less and more volume with the shape and atoms relaxed, at 0 K", "program": "dft", "known_error": "In our tests of r²SCAN on nine mostly stiff crystals without moments, the gap's dE/d ln V was on average 1.0 eV from the measured one and its dE/dP 7 meV per GPa, though a soft crystal's error per GPa can be many times that."}, "notes": ["The remaining notes are on the crystal's structure and ground state.", "The gap in r²SCAN is typically 20 to 30% too narrow, by our tests."], "caution": "Some of these results are doubtful; see the notes after them.", "structure": {"cell": {"a": 10.061}, "sites": [["Si", "2a", 0, 0, 0], ["Si", "8c", 0.1357, 0.1357, 0.1357], ["Si", "12d", 0.25, 0.5, 0], ["Si", "24g", 0.0847, 0.0847, 0.3567]], "relaxed_in": "r²SCAN", "starting_structure": "a calculated one from the Alexandria database"}, "values": {"gap_slope_with_pressure_meV_per_GPa": -10.1, "gap_slope_with_log_volume_eV": 0.87, "least_direct_gap_slope_with_log_volume_eV": 0.51, "hydrostatic_bulk_modulus_GPa": 86.6}, "measured": ["Measured on Si (diamond, Fd-3m): bulk modulus 98 GPa.", "Measured on Si (Fd-3m): bulk modulus 99 GPa (experimental reference value).", "Measured on Si (Fd-3m): pressure slope of the gap -14 meV/GPa (indirect).", "Measured on Si (Fd-3m): pressure slope of the gap -14.1 meV/GPa (indirect).", "Measured on Si (Fd-3m): pressure slope of the gap -14 meV/GPa."], "ground_state": {"method": "r²SCAN", "program": "dft", "energy_above_hull_meV_per_atom": 108, "band_gap_eV": 1.5, "magnetic_order": "none"}, "notes_on_the_results": {"notes": ["With 2% less and more volume (steps of 0.02 in ln V), and the shape and atoms relaxed, the pressure changes by +1.81 and −1.66 GPa, which is a bulk modulus of 86.6 GPa.", "The r²SCAN gap changes by −18 meV when squeezed and by +17 meV when stretched, so dE/d ln V is 0.87 eV and dE/dP is −10.1 meV per GPa.", "The least direct gap changes by −11 meV when squeezed and by +9 meV when stretched, so its dE/d ln V is 0.51 eV and its dE/dP is −5.9 meV per GPa.", "A slope of under 1 eV in the volume is within the method's error, so even its sign is unsure.", "The remaining notes are on the crystal's structure and ground state.", "Another structure of this formula, a measured one (COD 4104917) in space group Fd-3m, lies 108 meV per atom below the crystal."]}, "run_times": {"this_property": ["r²SCAN relaxation in a fixed cell, 3 runs (23 atoms, 5×5×5 k-mesh, 3 steps): 11 to 14 s each on 16 vCPUs (AMD EPYC), summing to 37 s.", "r²SCAN single point with band energies, 3 runs (23 atoms, 3×3×3 k-mesh, bands at 11 k-points): 17 s each on 4 vCPUs (AMD EPYC), summing to 51 s.", "Together these used 13 vCPU-minutes."]}}